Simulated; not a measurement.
{"formula": "Sr3Rh2Sn7", "space_group": "Cmmm", "property": "optical response and colour of a metal", "method": {"name": "r²SCAN", "program": "dft", "known_error": "In our tests on 21 metals, its reflectance near 633 nm missed the measured one by 4 percentage points in the median, but by 19 to 28 in copper, TiN and AuAl₂, and in an earlier test by 38 in VN."}, "notes": ["The spectrum is that of independent particles, without local fields or spin–orbit coupling. The free electrons' damping isn't calculated, but taken as 0.1 eV. The transitions between bands are smeared by 0.1 eV, and their lifetimes, which would smooth peaks and dips, are left out.", "A reflectance is a flat surface's at normal incidence, and the colour is that of its mirror reflection in daylight. They and ε are means over polarisations. The film is free-standing and has that mean ε, and the sunlight is AM1.5G. The sphere is far smaller than the wavelength, and a value for a range is a mean over photon energy. The dip is the lowest clear local minimum from 390 to 750 nm, and its place is only rough.", "The lowest plasmon is taken as the first energy at which ε₁ rises through zero with an ε₂ under 2, or under 5 if that zero is sharp. The strongest peak of energy loss can lie far higher. Over 8 eV ε₁ often grazes zero, so the plasmon can be many eV wide, and another zero could have counted. Its energy hasn't been tested against measurement."], "values": {"unscreened_plasma_energy_of_free_electrons_eV": 3.8, "least_unscreened_plasma_energy_over_polarisations_eV": 2.26, "polarisation_of_plasmon_and_onset": "along c", "lowest_plasmon_eV": 12.15, "interband_onset_eV": null, "reflectance_percent": {"450 nm": 48, "550 nm": 49, "633 nm": 52, "650 nm": 53}, "permittivity_at_633_nm": {"ε1": -3.4, "ε2": 12}, "dip_in_reflectance": {"wavelength_nm": 500, "reflectance_percent": 44}, "interband_ε2": {"0.5 eV": 84, "0.75 eV": 37, "1 eV": 36, "1.25 eV": 28, "1.5 eV": 20, "2 eV": 12, "3 eV": 13, "5 eV": 6.4}, "plasmonic_quality_−ε1/ε2_at_633_nm": 0.28, "colour_CIELAB": {"L*": 75, "a*": 4, "b*": 1, "C*": 4}, "sunlight_absorbed_by_an_opaque_piece_percent": 40, "daylight_through_a_10_nm_film_percent": 34, "width_of_hyperbolic_range_eV": 0.0, "absorption_of_a_small_sphere_in_water_um2_per_um3": {"400 to 700 nm": 20, "700 to 1350 nm": 6.3}, "mean_interband_ε2_from_800_to_2500_nm": 37}, "structure": {"cell": {"a": 4.705, "b": 28.303, "c": 4.79}, "sites": [["Sr", "2a", 0, 0, 0], ["Sr", "4j", 0, 0.3179, 0.5], ["Rh", "4i", 0, 0.1274, 0], ["Sn", "2c", 0.5, 0, 0.5], ["Sn", "4i", 0, 0.2192, 0], ["Sn", "4i", 0, 0.4138, 0], ["Sn", "4j", 0, 0.0872, 0.5]], "relaxed_in": "r²SCAN", "starting_structure": "a calculated one from the Alexandria database"}, "ground_state": {"method": "r²SCAN", "program": "dft", "energy_above_hull_meV_per_atom": 39, "magnetic_order": "none"}, "notes_on_the_results": {"notes": ["The free electrons' plasma energy is 3.80 eV (4.3 along a, 2.3 along b and 4.5 along c). The plasmon is given for light polarised along c, where the crystal conducts best. That polarisation's ε₁ first rises through zero at 2.36 eV, but with an ε₂ of 8.8 that is too damped to count as a plasmon. The lowest zero that is sharp, or has little loss, is the plasmon at 12.15 eV.", "For light polarised along c, the ε₂ of the transitions between bands is already over 1 at 0.3 eV, the lowest energy that is looked at, so no onset is given. A clear window, in which it stays under 1 just above the plasmon, is looked for only where the plasmon lies under 5 eV.", "At 633 nm, by axis, ε is 0.00 + 11i along a, −7.3 + 15i along b and −3.0 + 11i along c. Depending on the polarisation, it reflects 43% along a, 61% along b and 51% along c, a contrast of 17 points by the unrounded values.", "The absorption of a small sphere of it in water has no strong, clear peak between 0.5 and 5 eV, but rises to 77 μm² per μm³ by 5 eV. The sphere's plasmon needs ε₁ near −3.5 and a small ε₂.", "From 2.36 eV to 3.04 eV, ε₁ is negative for one polarisation and positive for another, and that is the widest of several such stretches. But to count as hyperbolic it has to be larger in size than ε₂ in both, and no such range is 0.05 eV wide. Within that stretch it comes nearest at 2.64 eV, where ε is 1.5 + 12i along a, −6.5 + 16i along b and 2.8 + 10i along c."]}, "run_times": {"this_property": ["r²SCAN single point with independent-particle optics (12 atoms, 243 k-points, 197 bands, k·p interpolation between the k-points): 3.9 min on 4 vCPUs (AMD EPYC)."]}}